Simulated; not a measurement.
{"formula": "FeGa2Al6", "space_group": "P-62m", "property": "Bader charges", "method": {"name": "r²SCAN, with Bader's analysis of the density", "program": "our DFT code", "known_error": "In our tests on over 100 crystals, our DFT code's and VASP's mean charges of an element differed by 0.01 e in the median, and by about 0.3 e at most, in perchlorates, where our DFT code's match a calculation with all the electrons."}, "notes": ["Sites are numbered by element in the order of the structure's list, and are given only where an element's atoms differ by 0.05 e or more.", "A Bader charge is not an oxidation state: in a salt it's usually smaller, and in an alloy it also counts how the atoms share the space.", "Our own script averages the atoms' charges, and gives any maximum of the density on a bond between two like atoms of a non-metal or metalloid to those atoms.", "Electrons between the atoms, as in an electride, count as an atom's unless the density has a maximum there.", "The remaining notes are on the crystal's structure and ground state.", "r²SCAN puts the magnetic metals Cr, Fe and Co too low in energy beside many of their compounds, so one that has been made can seem unstable, most of all where that element is among its competing phases.", "r²SCAN can give a metal moments that are too large, or that the real one lacks, and can choose the wrong order."], "values": {"mean_charges_e": {"Fe": -3.97, "Ga": -1.81, "Al": 1.26}, "charges_of_unlike_sites_e": {"Al1": 1.03, "Al2": 1.5}, "mean_basin_volumes_Å3": {"Fe": 27.9, "Ga": 25.0, "Al": 10.2}}, "structure": {"cell": {"a": 6.999, "c": 3.274}, "sites": [["Fe", "1a", 0, 0, 0], ["Ga", "2d", "1/3", "2/3", 0.5], ["Al", "3f", 0.362, 0, 0], ["Al", "3g", 0.7439, 0, 0.5]], "relaxed_in": "r²SCAN", "starting_structure": "a calculated one from the Alexandria database"}, "ground_state": {"method": "r²SCAN", "program": "our DFT code", "energy_above_hull_meV_per_atom": 57, "magnetic_order": "antiferromagnetic"}, "run_times": {"this_property": ["Our DFT code, r²SCAN single point with Bader charges (18 atoms, 330 k-points, spin-polarised): 56 s on 16 vCPUs (AMD EPYC)."]}}